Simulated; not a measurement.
{"formula": "SrZnAl2", "space_group": "Cmcm", "property": "optical response and colour of a metal", "method": {"name": "r²SCAN", "program": "dft", "known_error": "In our tests on 21 metals, its reflectance near 633 nm missed the measured one by 4 percentage points in the median, but by 19 to 28 in copper, TiN and AuAl₂, and in an earlier test by 38 in VN."}, "notes": ["The spectrum is that of independent particles, without local fields or spin–orbit coupling. The free electrons' damping isn't calculated, but taken as 0.1 eV. The transitions between bands are smeared by 0.1 eV, and their lifetimes, which would smooth peaks and dips, are left out.", "A reflectance is a flat surface's at normal incidence, and the colour is that of its mirror reflection in daylight. They and ε are means over polarisations. The film is free-standing and has that mean ε, and the sunlight is AM1.5G. The sphere is far smaller than the wavelength, and a value for a range is a mean over photon energy.", "The lowest plasmon is taken as the first energy at which ε₁ rises through zero with an ε₂ under 2, or under 5 if that zero is sharp. The strongest peak of energy loss can lie far higher. Over 8 eV ε₁ often grazes zero, so the plasmon can be many eV wide, and another zero could have counted. Its energy hasn't been tested against measurement."], "structure": {"cell": {"a": 4.164, "b": 11.985, "c": 7.293}, "sites": [["Sr", "4c", 0, 0.0491, 0.25], ["Zn", "4c", 0, 0.7702, 0.25], ["Al", "8f", 0, 0.3296, 0.0634]], "relaxed_in": "r²SCAN", "starting_structure": "a calculated one from the Alexandria database"}, "values": {"unscreened_plasma_energy_of_free_electrons_eV": 4.21, "polarisation_of_plasmon_and_onset": "none, as they are those of the mean ε", "lowest_plasmon_eV": 11.82, "interband_onset_eV": null, "reflectance_percent": {"450 nm": 60, "550 nm": 57, "633 nm": 56, "650 nm": 56}, "permittivity_at_633_nm": {"ε1": 0.48, "ε2": 26}, "interband_ε2": {"0.5 eV": 31, "0.75 eV": 27, "1 eV": 25, "1.25 eV": 24, "1.5 eV": 24, "2 eV": 25, "3 eV": 15, "5 eV": 4.3}, "colour_CIELAB": {"L*": 80, "a*": 0, "b*": -3, "C*": 3}, "sunlight_absorbed_by_an_opaque_piece_percent": 42, "daylight_through_a_10_nm_film_percent": 18, "width_of_hyperbolic_range_eV": 0.0, "absorption_of_a_small_sphere_in_water_um2_per_um3": {"400 to 700 nm": 12, "700 to 1350 nm": 5.7}, "mean_interband_ε2_from_800_to_2500_nm": 26}, "ground_state": {"method": "r²SCAN", "program": "dft", "energy_above_hull_meV_per_atom": 63, "magnetic_order": "none"}, "notes_on_the_results": {"notes": ["The free electrons' plasma energy is 4.21 eV (4.2 along a, 4.3 along b and 4.2 along c). The mean ε₁ first rises through zero at 1.01 eV, but with an ε₂ of 27 that is too damped to count as a plasmon. The lowest zero that is sharp, or has little loss, is the plasmon at 11.82 eV.", "The mean ε₂ of the transitions between bands is already over 1 at 0.3 eV, the lowest energy that is looked at, so no onset is given. A clear window, in which it stays under 1 just above the plasmon, is looked for only where the plasmon lies under 5 eV.", "At 633 nm, by axis, ε is 4.0 + 29i along a, 3.5 + 14i along b and −6.1 + 33i along c. Depending on the polarisation, it reflects 58% along a, 45% along b and 65% along c, a contrast of 20 points.", "The absorption of a small sphere of it in water has no strong, clear peak between 0.5 and 5 eV, but rises to 123 μm² per μm³ by 5 eV. The sphere's plasmon needs ε₁ near −3.5 and a small ε₂.", "From 2.49 eV to 3.46 eV, ε₁ is negative for one polarisation and positive for another, and that is the widest of several such stretches. But to count as hyperbolic it has to be larger in size than ε₂ in both, and no such range is 0.05 eV wide. Within that stretch it comes nearest at 3.08 eV, where ε is −12 + 17i along a, 2.1 + 12i along b and −13 + 16i along c."]}, "run_times": {"this_property": ["r²SCAN single point with independent-particle optics (8 atoms, 324 k-points, 91 bands, k·p interpolation between the k-points): 60 s on 4 vCPUs (AMD EPYC)."]}}